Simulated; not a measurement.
{"formula": "Ba5Co5O13F", "space_group": "Cc", "property": "orbital make-up of the electronic states", "method": {"name": "r²SCAN+U (U = 2.3 eV on Co), with Löwdin's projections of the states", "program": "our DFT code", "known_error": "In our tests on eleven compounds of Cr to Ni, VASP's U, which acts on other orbitals than our DFT code's, gave the d states 1 to 9 points more of the valence edge, in one made the lowest empty state another band's, and moved the d states' centre up by up to 0.4 eV and the anion's p down by up to 0.6 in the five where those were compared, while another choice of orbitals often changes a share by 10 to 60% of itself."}, "notes": ["Our DFT code projects the states on free atoms' orbitals, made orthogonal by Löwdin's method, and our own script averages over energy, so counts and shares are approximate.", "A shell's centre is the mean energy of the middle 80% of its filled states, over all its element's atoms, and its marks are the means around their 10% and 90% points. Its count includes its share of the bonds, so a formally empty shell has one too.", "What a shell has below the lowest energy that is counted, as in the 2s bands of N, O and F, is left out, so its count can be short.", "Energies are from the valence-band top, and states are counted down to −12 eV, or −17 for Ba 5p. A shell may have gaps between its marks, so its centre is a mean and needn't be a level. Weight in a distant band can pull a mark far out, and the centre too.", "The U lowers the filled states of the shell that it acts on and raises the empty ones, so these figures depend on its size.", "The shares of the highest filled and the lowest empty state are means over any states that are degenerate with them. Those within 0.3 eV can differ, since a flatter band nearby can outweigh that state.", "The rest of the states lies in shells that aren't named, such as most elements' outer s, or in no orbital, as between the atoms. Most metals' empty p shells aren't projected on, so their neighbours' counts and shares take in part of that weight.", "The empty d shell of Ba is projected on for the shares, and not for the counts.", "The d shell of Ba is wide enough to take in part of the neighbours' states, so its weight in the filled states can be too high.", "These states are calculated without spin–orbit coupling, which would split Ba 5p.", "The remaining notes are on the crystal's structure and ground state.", "In our tests on oxides, the gap in r²SCAN with a U missed measured ones by 0.5 eV on average, and was about as often too wide as too narrow.", "r²SCAN+U can choose the wrong magnetic order, or give one to a crystal that really has none.", "With a U, an order of the d orbitals can distort a crystal far more than it really does."], "caution": "The crystal's structure or ground state is in some doubt; see the notes after the results.", "values": {"filled_shells": {"Ba 5p": {"electrons_per_atom": 5.9, "centre_eV": -11.01, "lower_mark_eV": -11.3, "upper_mark_eV": -9.8}, "Co 3d": {"electrons_per_atom": 6.8, "centre_eV": -4.48, "lower_mark_eV": -7.0, "upper_mark_eV": -1.0}, "O 2p": {"electrons_per_atom": 5.2, "centre_eV": -2.52, "lower_mark_eV": -5.5, "upper_mark_eV": -0.6}, "F 2p": {"electrons_per_atom": 5.8, "centre_eV": -2.99, "lower_mark_eV": -3.5, "upper_mark_eV": -2.6}}, "shares_within_0.3_eV_of_the_valence_band_top_percent": {"O 2p": 69, "Co 3d": 26, "Ba 5d": 2, "the rest": 3}, "shares_within_0.3_eV_of_the_conduction_band_bottom_percent": {"Co 3d": 68, "O 2p": 29, "Ba 5d": 2, "the rest": 2}, "shares_of_the_highest_filled_state_percent": {"O 2p": 57, "Co 3d": 39, "Ba 5d": 2, "the rest": 3}, "shares_of_the_lowest_empty_state_percent": {"Co 3d": 69, "O 2p": 26, "Ba 5d": 2, "the rest": 2}}, "structure": {"cell": {"a": 5.777, "b": 9.884, "c": 24.041, "beta": 90.54}, "sites": [["Ba", "4a", 0, 0.0082, 0], ["Ba", "4a", 0.03, 0.3291, 0.6121], ["Ba", "4a", 0.0393, 0.3403, 0.3829], ["Ba", "4a", 0.0421, 0.3383, 0.2089], ["Ba", "4a", 0.0443, 0.328, 0.7844], ["Co", "4a", 0.0254, 0.3394, 0.0692], ["Co", "4a", 0.0318, 0.0068, 0.142], ["Co", "4a", 0.041, 0.3248, 0.9262], ["Co", "4a", 0.0418, 0.0062, 0.3519], ["Co", "4a", 0.0435, 0.0048, 0.2477], ["O", "4a", 0.0216, 0.1625, 0.0985], ["O", "4a", 0.031, 0.1576, 0.8961], ["O", "4a", 0.042, 0.1418, 0.6964], ["O", "4a", 0.0474, 0.1527, 0.3008], ["O", "4a", 0.106, 0.2964, 0.9968], ["O", "4a", 0.26, 0.0836, 0.5888], ["O", "4a", 0.2655, 0.0799, 0.2004], ["O", "4a", 0.269, 0.07, 0.7969], ["O", "4a", 0.2789, 0.4211, 0.0968], ["O", "4a", 0.2808, 0.0871, 0.408], ["O", "4a", 0.2821, 0.4135, 0.8977], ["O", "4a", 0.3172, 0.4184, 0.7017], ["O", "4a", 0.3205, 0.4285, 0.2951], ["F", "4a", 0.0997, 0.3626, 0.4966]], "relaxed_in": "r²SCAN+U (U = 2.3 eV on Co)", "starting_structure": "a calculated one from the Materials Project"}, "ground_state": {"method": "r²SCAN+U", "program": "our DFT code", "energy_above_hull_meV_per_atom": 13, "magnetic_order": "antiferromagnetic", "kind_of_order_is_decided_in_this_method": false}, "notes_on_the_results": {"notes": ["The highest energy at which Ba 5p holds most of the states is −10.41 eV, and the next band begins 2.80 eV above that.", "The remaining notes are on the crystal's structure and ground state.", "The crystal's relaxation began in space group Ama2 with 48 atoms in the primitive cell, and didn't keep that symmetry.", "The electrons with a U may settle in several states, and this is the lowest that a search found in this cell."]}, "run_times": {"this_property": ["Our DFT code, r²SCAN+U single point with density of states (48 atoms, 108 k-points, 363-point k-mesh for the density of states, spin-polarised): 63 min on 16 vCPUs (Intel Xeon).", "Our DFT code, r²SCAN+U single point with density of states (48 atoms, 108 k-points, 363-point k-mesh for the density of states, spin-polarised): 16 min on 32 vCPUs (AMD EPYC).", "Together these used 25 vCPU-hours.", "Of these, the runs added for the analysis of the shells (methods run: r²SCAN+U) used 17 vCPU-hours.", "Of these, the runs added for the analysis of the band edges (methods run: r²SCAN+U) used 8.5 vCPU-hours.", "A calculation may also rest on runs that weren't added for it."]}}